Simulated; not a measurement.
{"formula": "Ti5TaO12", "space_group": "C2/m", "property": "orbital make-up of the electronic states", "method": {"name": "r²SCAN+U (U = 1.4 eV on Ti), with Löwdin's projections of the states", "program": "our DFT code", "known_error": "In our tests on eleven compounds of Cr to Ni, VASP's U, which acts on other orbitals than our DFT code's, gave the d states 1 to 9 points more of the valence edge, in one made the lowest empty state another band's, and moved the d states' centre up by up to 0.4 eV and the anion's p down by up to 0.6 in the five where those were compared, while another choice of orbitals often changes a share by 10 to 60% of itself."}, "notes": ["Our DFT code projects the states on free atoms' orbitals, made orthogonal by Löwdin's method, and our own script averages over energy, so counts and shares are approximate.", "A shell's centre is the mean energy of the middle 80% of its filled states, over all its element's atoms, and its marks are the means around their 10% and 90% points. Its count includes its share of the bonds, so a formally empty shell has one too.", "What a shell has below the lowest energy that is counted, as in the 2s bands of N, O and F, is left out, so its count can be short.", "Energies are from the valence-band top, and states are counted down to −12 eV. A shell may have gaps between its marks, so its centre is a mean and needn't be a level. Weight in a distant band can pull a mark far out, and the centre too.", "The U lowers the filled states of the shell that it acts on and raises the empty ones, so these figures depend on its size.", "The shares of the highest filled and the lowest empty state are means over any states that are degenerate with them. Those within 0.3 eV can differ, since a flatter band nearby can outweigh that state.", "The rest of the states lies in shells that aren't named, such as most elements' outer s, or in no orbital, as between the atoms. Most metals' empty p shells aren't projected on, so their neighbours' counts and shares take in part of that weight.", "These states are calculated without spin–orbit coupling, which would split Ta 5d.", "The remaining notes are on the crystal's structure and ground state.", "The ground state's two gaps alone don't show whether spin–orbit coupling has inverted the bands.", "r²SCAN+U can choose the wrong magnetic order, or give one to a crystal that really has none.", "A U can give moments to a compound with one d electron that really has none, as it does the metal SrVO₃, and VO₂, whose ions really pair."], "caution": "The crystal's structure or ground state is in some doubt; see the notes after the results.", "structure": {"cell": {"a": 8.862, "b": 6.589, "c": 7.2, "beta": 113.13}, "sites": [["Ti", "2a", 0, 0, 0], ["Ti", "4i", 0.3377, 0, 0.328], ["Ti", "4i", 0.3433, 0, 0.8424], ["Ta", "2c", 0, 0, 0.5], ["O", "4g", 0, 0.2956, 0], ["O", "4i", 0.1024, 0, 0.2969], ["O", "4i", 0.2327, 0, 0.0382], ["O", "4i", 0.4357, 0, 0.6301], ["O", "8j", 0.1645, 0.1989, 0.6646]], "relaxed_in": "r²SCAN+U (U = 1.4 eV on Ti)", "starting_structure": "a guess, made by putting other elements into another crystal's structure, and relaxing or resizing it with learned potentials"}, "values": {"filled_shells": {"Ti 3d": {"electrons_per_atom": 1.9, "centre_eV": -5.74, "lower_mark_eV": -7.4, "upper_mark_eV": -2.2}, "Ta 5d": {"electrons_per_atom": 2.3, "centre_eV": -6.65, "lower_mark_eV": -7.8, "upper_mark_eV": -4.3}, "O 2p": {"electrons_per_atom": 4.9, "centre_eV": -5.2, "lower_mark_eV": -7.2, "upper_mark_eV": -3.4}}, "shares_within_0.3_eV_of_the_valence_band_top_percent": {"Ti 3d": 83, "O 2p": 14, "Ta 5d": 1, "the rest": 2}, "shares_within_0.3_eV_of_the_conduction_band_bottom_percent": {"Ti 3d": 88, "O 2p": 6, "Ta 5d": 4, "the rest": 2}, "shares_of_the_highest_filled_state_percent": {"Ti 3d": 81, "O 2p": 16, "the rest": 2}, "shares_of_the_lowest_empty_state_percent": {"Ti 3d": 91, "O 2p": 3, "Ta 5d": 1, "the rest": 5}, "other_spins_edge_below_the_valence_band_top_eV": 2.42, "other_spins_edge_above_the_conduction_band_bottom_eV": 0.05, "top_and_bottom_have_opposite_spins": false}, "ground_state": {"method": "r²SCAN+U", "program": "our DFT code", "energy_above_hull_meV_per_atom": 10, "magnetic_order": "ferromagnetic", "kind_of_order_is_decided_in_this_method": false}, "notes_on_the_results": {"notes": ["The remaining notes are on the crystal's structure and ground state.", "The magnetic order is undecided, since the lowest states are too close to rank with confidence.", "The gap depends on the order: in r²SCAN+U and on the same k-points, another state, with opposed spins and no net moment, has a gap that is 0.12 eV wider.", "The electrons with a U may settle in several states, and this is the lowest that a search found in this cell."]}, "run_times": {"this_property": ["Our DFT code, r²SCAN+U single point with density of states (18 atoms, 180 k-points, 1,089-point k-mesh for the density of states, spin-polarised): 1.8 min on 16 vCPUs (AMD EPYC)."]}}